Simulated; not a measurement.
{"formula": "YAgZnF6", "space_group": "P-31c", "property": "Bader charges", "method": {"name": "r²SCAN, with Bader's analysis of the density", "program": "our DFT code", "known_error": "In our tests on over 100 crystals, our DFT code's and VASP's mean charges of an element differed by 0.01 e in the median, and by about 0.3 e at most, in perchlorates, where our DFT code's match a calculation with all the electrons."}, "notes": ["A Bader charge is not an oxidation state: in a salt it's usually smaller, and in an alloy it also counts how the atoms share the space.", "Our own script averages the atoms' charges, and gives any maximum of the density on a bond between two like atoms of a non-metal or metalloid to those atoms.", "The remaining notes are on the crystal's structure and ground state.", "r²SCAN puts Cu's and Ag's filled d levels too high, so such a compound's gap is typically 1 to 2 eV too narrow, and can close."], "values": {"mean_charges_e": {"Ag": 0.82, "Y": 2.39, "Zn": 1.51, "F": -0.79}, "mean_basin_volumes_Å3": {"Ag": 20.7, "Y": 12.8, "Zn": 8.7, "F": 15.5}}, "structure": {"cell": {"a": 5.696, "c": 9.61}, "sites": [["Ag", "2b", 0, 0, 0], ["Y", "2c", "1/3", "2/3", 0.25], ["Zn", "2d", "2/3", "1/3", 0.25], ["F", "12i", 0.0195, 0.3768, 0.637]], "relaxed_in": "r²SCAN", "starting_structure": "a calculated one from the Alexandria database"}, "ground_state": {"method": "r²SCAN", "program": "our DFT code", "energy_above_hull_meV_per_atom": 118, "magnetic_order": "none"}, "run_times": {"this_property": ["Our DFT code, r²SCAN single point with Bader charges (18 atoms, 196 k-points): 20 s on 4 vCPUs (AMD EPYC)."]}}